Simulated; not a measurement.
{"material": "amorphous Y₀.₈Zr₀.₂O₁.₆ on Si", "family": "amorphous insulators on silicon, germanium and other cubic channels", "design": {"channel": "Si", "host": "Y", "guest": "Zr", "share": 0.2, "nitrogen": 0}, "what": "one periodic stack of amorphous Y₀.₈Zr₀.₂O₁.₆ and Si(001), with two interfaces", "formula": "Y32Zr8O80Si88", "method": "A stack is periodic, with two abrupt interfaces on Si(001), and has no native oxide, interlayer, hydrogen or fixed charge. The insulator has just enough extra anions to take the electrons of the faces' cut bonds. The insulator was melted and quenched between the faces by the learned potential PET-MAD, with every mass set to 25 u, under restraints that keep the channel whole, its back bonds free of anions, the anions apart and the film unpolarised. Then r²SCAN relaxed it for up to about eight steps at one k-point, with the channel's inner planes held, and lined up the two sides by the potentials at their atoms. The insulator's edges are medians over 6 cells of the glass alone, which PET-MAD quenched and r²SCAN relaxed. They are from PBE0 with 1/ε∞ of exact exchange, in one snapshot of PET-MAD's zero-point and 300 K vibrations. The channel's edges are HSE06's at r²SCAN's lattice, with the valence edge raised as spin–orbit coupling raises r²SCAN's. The code is our DFT code, but for the channel's lattice and spin–orbit shift and the glass's ε∞, which are VASP's.", "check_against_measurements": {"summary": "This method failed its check, against internal photoemission from one group on 12 channels and photoemission from seven groups on silicon. Between channels, a change in the insulator's conduction edge over the channel's valence edge was 0.68 eV off (root mean square), where 0.5 was allowed and predicting no change gives 0.70. A change of insulator was 0.69 eV off for electrons, against 0.64, and 0.87 for holes, against 0.92. Without silica, both were about twice as far off as predicting no change. Against internal photoemission, the conduction edges of insulators other than silica lay 0.5 eV too low on silicon, on average, and 0.5 eV too high on germanium. Barriers for holes were 0.7 eV too high on average, and Al₂O₃'s and HfO₂'s on silicon 0.9 to 2.3 eV too high. Nine of the alloy channels weren't compared, SiGe among them. The channel's gap, which the barrier for electrons subtracts, is unchecked, as are the density, the permittivity and the bonds.", "properties": {}}, "caveats": ["The potential feels no long-range field, and it sets where the ions near the interface end up, and so the interface's dipole. Melting eight pairs again in r²SCAN moved their mean barriers by up to 0.7 eV, and the standard errors leave that out.", "A stack has a gap if r²SCAN gives it over 0.3 eV at its one k-point. The others are averaged in, and the mean is unsound if they are the majority.", "By our own rule, a cell is partly crystallised if its cations' strongest Bragg peak is over half a perfect crystal's. Glassy ones have 0.15 to 0.4 of it, and some lie between.", "The hybrid's gaps of these glasses can miss those of real films by about 2 eV either way. Silica's is 9.9 eV against a measured 8.9 (Afanas'ev and Stesmans, 2000)."], "against_photoemission": "This very pair wasn't compared. In the check's Y₂O₃ on Si, the insulator's conduction edge over the channel's valence edge is 0.13 eV below the median of 2 series of measurements (whose values span 0.4 eV), and the barrier for holes is 0.14 eV below the median of 2 series of measurements (whose values span 0.8 eV). This design may miss by another amount.", "this_stack": {"electron_barrier_ev": 1.485, "hole_barrier_ev": 3.003, "r2scan_gap_at_one_k_point_ev": 1.296}, "mean_of_all_stacks": {"electron_barrier_ev": 1.577, "hole_barrier_ev": 2.912, "percent_with_a_gap": 100.0}, "partly_crystallised": false, "strongest_bragg_peak_of_the_cations": 0.278, "mean_atom_of_the_channel_faces": {"bonds_to_insulator_anions": 2.0, "bonds_to_insulator_cations": 0.0, "bonds_along_the_face": 0.0, "share_with_under_four_bonds": 0.0}, "largest_force_left_ev_angstrom": 0.066, "quench_ps": 14.1, "structure_from_learned_potential": {"lattice_angstrom": [[10.88, 0.0, 0.0], [0.0, 10.88, 0.0], [0.0, 0.0, 30.236]], "sites_fractional": [["Si", 0.9713, 0.9594, 0.4463], ["Si", 0.2702, 0.2688, 0.4453], ["Si", 0.9804, 0.487, 0.453], ["Si", 0.2734, 0.7642, 0.4497], ["Si", 0.4842, 0.9845, 0.4565], ["Si", 0.7761, 0.2732, 0.4527], ["Si", 0.4884, 0.4724, 0.4529], ["Si", 0.7554, 0.7497, 0.4432], ["Si", 0.1227, 0.3802, 0.4061], ["Si", 0.3812, 0.1221, 0.406], ["Si", 0.1269, 0.8666, 0.4045], ["Si", 0.3814, 0.6195, 0.4073], ["Si", 0.6293, 0.3701, 0.4062], ["Si", 0.8767, 0.1243, 0.4076], ["Si", 0.6179, 0.8771, 0.406], ["Si", 0.875, 0.6152, 0.4023], ["Si", 0.0016, 0.2488, 0.3611], ["Si", 0.25, 0.9999, 0.3608], ["Si", 0.9997, 0.7454, 0.3592], ["Si", 0.2502, 0.502, 0.3608], ["Si", 0.5027, 0.2482, 0.3603], ["Si", 0.7481, 0.0017, 0.3613], ["Si", 0.4988, 0.7487, 0.3604], ["Si", 0.746, 0.4962, 0.3589], ["Si", 0.125, 0.125, 0.3148], ["Si", 0.375, 0.375, 0.3148], ["Si", 0.125, 0.625, 0.3148], ["Si", 0.375, 0.875, 0.3148], ["Si", 0.625, 0.125, 0.3148], ["Si", 0.875, 0.375, 0.3148], ["Si", 0.625, 0.625, 0.3148], ["Si", 0.875, 0.875, 0.3148], ["Si", 0.0, 0.0, 0.2699], ["Si", 0.25, 0.25, 0.2699], ["Si", 0.0, 0.5, 0.2699], ["Si", 0.25, 0.75, 0.2699], ["Si", 0.5, 0.0, 0.2699], ["Si", 0.75, 0.25, 0.2699], ["Si", 0.5, 0.5, 0.2699], ["Si", 0.75, 0.75, 0.2699], ["Si", 0.125, 0.375, 0.2249], ["Si", 0.375, 0.125, 0.2249], ["Si", 0.125, 0.875, 0.2249], ["Si", 0.375, 0.625, 0.2249], ["Si", 0.625, 0.375, 0.2249], ["Si", 0.875, 0.125, 0.2249], ["Si", 0.625, 0.875, 0.2249], ["Si", 0.875, 0.625, 0.2249], ["Si", 0.0, 0.25, 0.1799], ["Si", 0.25, 0.0, 0.1799], ["Si", 0.0, 0.75, 0.1799], ["Si", 0.25, 0.5, 0.1799], ["Si", 0.5, 0.25, 0.1799], ["Si", 0.75, 0.0, 0.1799], ["Si", 0.5, 0.75, 0.1799], ["Si", 0.75, 0.5, 0.1799], ["Si", 0.125, 0.125, 0.1349], ["Si", 0.375, 0.375, 0.1349], ["Si", 0.125, 0.625, 0.1349], ["Si", 0.375, 0.875, 0.1349], ["Si", 0.625, 0.125, 0.1349], ["Si", 0.875, 0.375, 0.1349], ["Si", 0.625, 0.625, 0.1349], ["Si", 0.875, 0.875, 0.1349], ["Si", 0.9971, 0.0051, 0.0875], ["Si", 0.2498, 0.2486, 0.0859], ["Si", 0.0031, 0.4938, 0.0915], ["Si", 0.2516, 0.7517, 0.0919], ["Si", 0.4955, 0.0047, 0.088], ["Si", 0.7493, 0.2532, 0.0878], ["Si", 0.5027, 0.5005, 0.0869], ["Si", 0.7469, 0.7538, 0.0887], ["Si", 0.1223, 0.3774, 0.0411], ["Si", 0.3682, 0.1198, 0.0371], ["Si", 0.1238, 0.8694, 0.0468], ["Si", 0.382, 0.6407, 0.0451], ["Si", 0.6274, 0.3752, 0.0388], ["Si", 0.8777, 0.1379, 0.0396], ["Si", 0.6273, 0.888, 0.0423], ["Si", 0.8733, 0.6149, 0.0495], ["Si", 0.9764, 0.2847, 0.9889], ["Si", 0.2458, 0.9674, 0.9933], ["Si", 0.0181, 0.7151, 0.007], ["Si", 0.2373, 0.5313, 0.0049], ["Si", 0.5237, 0.2238, 0.9941], ["Si", 0.7406, 0.0263, 0.9948], ["Si", 0.4811, 0.7898, 0.9964], ["Si", 0.7729, 0.4958, 0.9957], ["O", 0.7238, 0.7023, 0.4929], ["O", 0.4775, 0.0936, 0.6847], ["O", 0.1531, 0.9789, 0.9513], ["O", 0.5707, 0.3912, 0.8678], ["O", 0.5551, 0.7357, 0.5666], ["O", 0.8371, 0.5963, 0.8692], ["O", 0.2777, 0.7211, 0.7844], ["O", 0.8264, 0.8724, 0.7832], ["O", 0.693, 0.3535, 0.7959], ["Zr", 0.4822, 0.3453, 0.8059], ["Y", 0.9942, 0.4704, 0.8932], ["O", 0.0103, 0.9665, 0.4978], ["Zr", 0.9058, 0.7215, 0.8236], ["O", 0.4417, 0.6137, 0.8762], ["O", 0.8889, 0.3775, 0.7456], ["Y", 0.9581, 0.0664, 0.8989], ["O", 0.5792, 0.5053, 0.6022], ["Y", 0.72, 0.4888, 0.7404], ["Y", 0.1888, 0.8387, 0.6343], ["O", 0.548, 0.9877, 0.8892], ["O", 0.5158, 0.0136, 0.5083], ["O", 0.4577, 0.8622, 0.8227], ["Y", 0.1859, 0.2561, 0.8396], ["Y", 0.0996, 0.8045, 0.9137], ["Y", 0.6631, 0.132, 0.5557], ["O", 0.4798, 0.2645, 0.945], ["O", 0.2243, 0.2119, 0.4921], ["O", 0.5848, 0.1465, 0.8105], ["O", 0.0188, 0.6286, 0.7799], ["Y", 0.2566, 0.9256, 0.8143], ["O", 0.2274, 0.0363, 0.6629], ["Y", 0.4759, 0.6793, 0.6343], ["O", 0.1314, 0.6293, 0.9832], ["O", 0.0867, 0.8849, 0.7755], ["Y", 0.6367, 0.9462, 0.8194], ["O", 0.765, 0.963, 0.5654], ["O", 0.0075, 0.2367, 0.9391], ["O", 0.3061, 0.7052, 0.5924], ["Y", 0.1205, 0.1923, 0.6361], ["O", 0.5398, 0.5063, 0.5017], ["O", 0.0382, 0.8107, 0.6892], ["O", 0.407, 0.5179, 0.6712], ["Y", 0.6389, 0.5751, 0.8453], ["O", 0.2753, 0.8089, 0.8778], ["O", 0.7637, 0.163, 0.6214], ["Y", 0.2984, 0.1754, 0.7216], ["O", 0.2888, 0.772, 0.6956], ["O", 0.5973, 0.9461, 0.7439], ["O", 0.7292, 0.5809, 0.9559], ["Y", 0.5865, 0.178, 0.8869], ["O", 0.1569, 0.2453, 0.7666], ["Y", 0.3872, 0.5913, 0.7406], ["O", 0.383, 0.2509, 0.8548], ["O", 0.9685, 0.0971, 0.6746], ["Y", 0.1517, 0.6066, 0.553], ["O", 0.5265, 0.7307, 0.7075], ["Zr", 0.4369, 0.9062, 0.7068], ["Zr", 0.4665, 0.8144, 0.8873], ["Y", 0.8626, 0.2678, 0.6833], ["O", 0.8781, 0.3798, 0.4648], ["O", 0.2461, 0.7214, 0.5003], ["O", 0.4419, 0.8869, 0.6373], ["O", 0.6547, 0.7726, 0.8662], ["Y", 0.5115, 0.3544, 0.6493], ["O", 0.7182, 0.2231, 0.4977], ["Y", 0.9468, 0.9718, 0.7328], ["O", 0.1852, 0.5507, 0.7187], ["O", 0.6694, 0.3288, 0.6934], ["O", 0.8142, 0.6578, 0.5752], ["O", 0.9311, 0.8591, 0.8766], ["Y", 0.3848, 0.0773, 0.619], ["O", 0.6357, 0.1275, 0.9775], ["Y", 0.2069, 0.478, 0.6509], ["O", 0.1932, 0.4289, 0.8827], ["Zr", 0.8371, 0.2546, 0.8045], ["O", 0.8232, 0.1406, 0.75], ["O", 0.0031, 0.1121, 0.5856], ["O", 0.8608, 0.8565, 0.4554], ["O", 0.2464, 0.4508, 0.575], ["O", 0.3106, 0.4498, 0.7989], ["Y", 0.3947, 0.4154, 0.9076], ["O", 0.0839, 0.6232, 0.6214], ["Y", 0.1392, 0.0712, 0.5373], ["O", 0.0309, 0.5541, 0.4965], ["Y", 0.257, 0.6071, 0.8442], ["O", 0.9515, 0.7562, 0.9613], ["O", 0.5398, 0.5217, 0.7801], ["Y", 0.3535, 0.318, 0.5436], ["O", 0.0691, 0.6471, 0.8691], ["Zr", 0.8726, 0.0107, 0.6215], ["O", 0.3068, 0.2863, 0.6583], ["O", 0.3766, 0.3695, 0.4656], ["Y", 0.3919, 0.8266, 0.5414], ["Y", 0.6106, 0.1516, 0.7367], ["O", 0.9864, 0.3515, 0.8321], ["O", 0.804, 0.9722, 0.95], ["Y", 0.0737, 0.4285, 0.7589], ["Y", 0.7165, 0.7813, 0.7276], ["O", 0.3188, 0.4743, 0.967], ["O", 0.8849, 0.4046, 0.9745], ["O", 0.3753, 0.8754, 0.4635], ["O", 0.362, 0.8742, 0.9777], ["O", 0.456, 0.2822, 0.7441], ["Zr", 0.1348, 0.7337, 0.7391], ["O", 0.8062, 0.1508, 0.8608], ["O", 0.9842, 0.8562, 0.5951], ["O", 0.3313, 0.9964, 0.7523], ["O", 0.5015, 0.2296, 0.5855], ["O", 0.5539, 0.7662, 0.95], ["Y", 0.868, 0.8237, 0.5349], ["Y", 0.7664, 0.7668, 0.928], ["O", 0.7804, 0.6199, 0.6892], ["O", 0.8142, 0.891, 0.6739], ["O", 0.2494, 0.1886, 0.5792], ["O", 0.7568, 0.6455, 0.787], ["Zr", 0.6521, 0.5952, 0.5505], ["Y", 0.9062, 0.7013, 0.6414], ["O", 0.2642, 0.9476, 0.5712], ["O", 0.1214, 0.0701, 0.8543], ["O", 0.0437, 0.3565, 0.6681]]}, "structure_after_r2scan": {"lattice_angstrom": [[10.88, 0.0, 0.0], [0.0, 10.88, 0.0], [0.0, 0.0, 30.236]], "sites_fractional": [["Si", 0.9704, 0.9592, 0.4473], ["Si", 0.2689, 0.2693, 0.4462], ["Si", 0.9783, 0.4868, 0.4539], ["Si", 0.2712, 0.7637, 0.4503], ["Si", 0.4809, 0.9838, 0.4567], ["Si", 0.7752, 0.2734, 0.4533], ["Si", 0.4862, 0.4735, 0.4532], ["Si", 0.7538, 0.7513, 0.4441], ["Si", 0.1215, 0.3805, 0.407], ["Si", 0.3794, 0.1229, 0.4066], ["Si", 0.1248, 0.8664, 0.4052], ["Si", 0.3795, 0.62, 0.4077], ["Si", 0.6281, 0.3708, 0.4071], ["Si", 0.8761, 0.1242, 0.4085], ["Si", 0.6161, 0.8774, 0.4068], ["Si", 0.8731, 0.6159, 0.4034], ["Si", 0.001, 0.2486, 0.3613], ["Si", 0.2494, 0.999, 0.361], ["Si", 0.9984, 0.7447, 0.3594], ["Si", 0.2494, 0.5011, 0.3609], ["Si", 0.5025, 0.2483, 0.3605], ["Si", 0.7481, 0.0013, 0.3616], ["Si", 0.4981, 0.7486, 0.3605], ["Si", 0.7457, 0.4962, 0.3592], ["Si", 0.125, 0.125, 0.3148], ["Si", 0.375, 0.375, 0.3148], ["Si", 0.125, 0.625, 0.3148], ["Si", 0.375, 0.875, 0.3148], ["Si", 0.625, 0.125, 0.3148], ["Si", 0.875, 0.375, 0.3148], ["Si", 0.625, 0.625, 0.3148], ["Si", 0.875, 0.875, 0.3148], ["Si", 0.0, 0.0, 0.2699], ["Si", 0.25, 0.25, 0.2699], ["Si", 0.0, 0.5, 0.2699], ["Si", 0.25, 0.75, 0.2699], ["Si", 0.5, 0.0, 0.2699], ["Si", 0.75, 0.25, 0.2699], ["Si", 0.5, 0.5, 0.2699], ["Si", 0.75, 0.75, 0.2699], ["Si", 0.125, 0.375, 0.2249], ["Si", 0.375, 0.125, 0.2249], ["Si", 0.125, 0.875, 0.2249], ["Si", 0.375, 0.625, 0.2249], ["Si", 0.625, 0.375, 0.2249], ["Si", 0.875, 0.125, 0.2249], ["Si", 0.625, 0.875, 0.2249], ["Si", 0.875, 0.625, 0.2249], ["Si", 0.0, 0.25, 0.1799], ["Si", 0.25, 0.0, 0.1799], ["Si", 0.0, 0.75, 0.1799], ["Si", 0.25, 0.5, 0.1799], ["Si", 0.5, 0.25, 0.1799], ["Si", 0.75, 0.0, 0.1799], ["Si", 0.5, 0.75, 0.1799], ["Si", 0.75, 0.5, 0.1799], ["Si", 0.125, 0.125, 0.1349], ["Si", 0.375, 0.375, 0.1349], ["Si", 0.125, 0.625, 0.1349], ["Si", 0.375, 0.875, 0.1349], ["Si", 0.625, 0.125, 0.1349], ["Si", 0.875, 0.375, 0.1349], ["Si", 0.625, 0.625, 0.1349], ["Si", 0.875, 0.875, 0.1349], ["Si", 0.9967, 0.0055, 0.0885], ["Si", 0.2493, 0.2492, 0.0864], ["Si", 0.003, 0.4937, 0.0919], ["Si", 0.2514, 0.7522, 0.0923], ["Si", 0.4951, 0.0045, 0.0883], ["Si", 0.7484, 0.2537, 0.0882], ["Si", 0.5017, 0.5012, 0.0876], ["Si", 0.7462, 0.7541, 0.0895], ["Si", 0.1225, 0.3778, 0.0416], ["Si", 0.3663, 0.1196, 0.0378], ["Si", 0.1215, 0.8704, 0.0481], ["Si", 0.3818, 0.6407, 0.0458], ["Si", 0.6254, 0.3765, 0.0395], ["Si", 0.8777, 0.1371, 0.0408], ["Si", 0.6273, 0.8869, 0.043], ["Si", 0.8716, 0.6155, 0.0511], ["Si", 0.9753, 0.2845, 0.9914], ["Si", 0.2447, 0.9666, 0.9952], ["Si", 0.0149, 0.717, 0.009], ["Si", 0.2354, 0.5338, 0.0061], ["Si", 0.5221, 0.2238, 0.9961], ["Si", 0.7394, 0.0268, 0.9964], ["Si", 0.4802, 0.7897, 0.9978], ["Si", 0.7726, 0.4964, 0.9978], ["O", 0.7221, 0.7041, 0.4941], ["O", 0.4713, 0.0893, 0.6858], ["O", 0.1528, 0.9773, 0.9528], ["O", 0.5655, 0.3894, 0.8709], ["O", 0.55, 0.7359, 0.5674], ["O", 0.8355, 0.6003, 0.8703], ["O", 0.2751, 0.7198, 0.7854], ["O", 0.8209, 0.8741, 0.7845], ["O", 0.6989, 0.3737, 0.8035], ["Zr", 0.4802, 0.3455, 0.8078], ["Y", 0.99, 0.4686, 0.8923], ["O", 0.0087, 0.9665, 0.4992], ["Zr", 0.9052, 0.724, 0.8237], ["O", 0.439, 0.6132, 0.8767], ["O", 0.8812, 0.3736, 0.7466], ["Y", 0.9568, 0.0666, 0.9017], ["O", 0.577, 0.5046, 0.6026], ["Y", 0.7172, 0.4892, 0.7418], ["Y", 0.1839, 0.8378, 0.6352], ["O", 0.5487, 0.988, 0.8899], ["O", 0.5141, 0.0137, 0.5087], ["O", 0.4514, 0.8673, 0.8244], ["Y", 0.1829, 0.2547, 0.8401], ["Y", 0.0969, 0.8022, 0.9155], ["Y", 0.6594, 0.13, 0.5555], ["O", 0.4773, 0.2645, 0.947], ["O", 0.2237, 0.2132, 0.4935], ["O", 0.6023, 0.1528, 0.8115], ["O", 0.0157, 0.6222, 0.7812], ["Y", 0.2505, 0.9236, 0.816], ["O", 0.2228, 0.0353, 0.6639], ["Y", 0.4718, 0.679, 0.6346], ["O", 0.1281, 0.6318, 0.9854], ["O", 0.0758, 0.8743, 0.7796], ["Y", 0.6333, 0.9451, 0.821], ["O", 0.7619, 0.9627, 0.5671], ["O", 0.0072, 0.2351, 0.9418], ["O", 0.3013, 0.7048, 0.5935], ["Y", 0.1171, 0.1924, 0.6377], ["O", 0.5362, 0.509, 0.5024], ["O", 0.034, 0.8092, 0.6914], ["O", 0.4048, 0.5167, 0.6719], ["Y", 0.6394, 0.5708, 0.846], ["O", 0.2721, 0.8059, 0.8792], ["O", 0.7575, 0.1616, 0.6235], ["Y", 0.2956, 0.1733, 0.7227], ["O", 0.283, 0.7693, 0.6966], ["O", 0.5887, 0.9436, 0.746], ["O", 0.731, 0.5821, 0.9576], ["Y", 0.59, 0.1781, 0.8895], ["O", 0.1547, 0.2428, 0.7675], ["Y", 0.3843, 0.5905, 0.7412], ["O", 0.3812, 0.2466, 0.8548], ["O", 0.9653, 0.0968, 0.6762], ["Y", 0.1492, 0.6038, 0.5538], ["O", 0.5217, 0.7297, 0.7079], ["Zr", 0.4293, 0.9037, 0.7077], ["Zr", 0.4636, 0.8124, 0.8883], ["Y", 0.8575, 0.266, 0.6848], ["O", 0.8775, 0.3789, 0.4667], ["O", 0.2439, 0.7192, 0.5012], ["O", 0.4346, 0.8847, 0.6383], ["O", 0.6497, 0.7713, 0.8666], ["Y", 0.5098, 0.3548, 0.6489], ["O", 0.7171, 0.2237, 0.4987], ["Y", 0.9434, 0.9702, 0.7342], ["O", 0.1831, 0.5478, 0.7203], ["O", 0.6626, 0.3277, 0.6956], ["O", 0.8096, 0.6603, 0.5769], ["O", 0.9288, 0.8578, 0.8781], ["Y", 0.3805, 0.0762, 0.6197], ["O", 0.6347, 0.1285, 0.9794], ["Y", 0.2048, 0.4777, 0.6521], ["O", 0.1885, 0.4263, 0.8831], ["Zr", 0.8267, 0.2531, 0.8069], ["O", 0.8178, 0.1396, 0.7508], ["O", 0.9993, 0.1135, 0.5873], ["O", 0.8585, 0.858, 0.4571], ["O", 0.2452, 0.4497, 0.5769], ["O", 0.3115, 0.4472, 0.801], ["Y", 0.3894, 0.4125, 0.9086], ["O", 0.0798, 0.6222, 0.6224], ["Y", 0.1357, 0.074, 0.5383], ["O", 0.0272, 0.5534, 0.498], ["Y", 0.2542, 0.6059, 0.845], ["O", 0.9479, 0.7608, 0.9636], ["O", 0.5365, 0.5214, 0.7805], ["Y", 0.3512, 0.3174, 0.5442], ["O", 0.0677, 0.6459, 0.8706], ["Zr", 0.8689, 0.0115, 0.6228], ["O", 0.3054, 0.2857, 0.6598], ["O", 0.3749, 0.3702, 0.4667], ["Y", 0.3866, 0.8262, 0.542], ["Y", 0.6076, 0.1459, 0.7362], ["O", 0.9816, 0.3473, 0.8324], ["O", 0.8013, 0.9731, 0.9513], ["Y", 0.0666, 0.4228, 0.7581], ["Y", 0.7111, 0.782, 0.7287], ["O", 0.3141, 0.4808, 0.9665], ["O", 0.8823, 0.4025, 0.9771], ["O", 0.3721, 0.8753, 0.465], ["O", 0.3601, 0.8732, 0.9799], ["O", 0.454, 0.2729, 0.7479], ["Zr", 0.1305, 0.7292, 0.7406], ["O", 0.8058, 0.1577, 0.8657], ["O", 0.9796, 0.8573, 0.5975], ["O", 0.3217, 0.9929, 0.7531], ["O", 0.4982, 0.2275, 0.5863], ["O", 0.5515, 0.7666, 0.951], ["Y", 0.8657, 0.8244, 0.536], ["Y", 0.7649, 0.7668, 0.9283], ["O", 0.7778, 0.6214, 0.6908], ["O", 0.8101, 0.893, 0.6759], ["O", 0.2459, 0.1899, 0.5809], ["O", 0.7543, 0.6479, 0.7876], ["Zr", 0.6489, 0.5969, 0.5506], ["Y", 0.9022, 0.7016, 0.6423], ["O", 0.2597, 0.9483, 0.5723], ["O", 0.1196, 0.0689, 0.8557], ["O", 0.0425, 0.3557, 0.672]]}, "definitions": "The barrier for holes is the channel's valence edge less the insulator's, and that for electrons is the insulator's conduction edge less the channel's. By our own rule, the glass's valence edge passes over one filled level for every 20 anions, which in oxides usually puts it 0.2 to 0.7 eV under the highest, and with nitrogen can put it further. Its conduction edge passes over up to as many empty levels that are spread over fewer than ten atoms.", "run_times": ["r²SCAN and HSE06 on the channel's crystal in our DFT code (8 atoms): 26 s on 16 vCPUs (Intel Xeon).", "melt, quench and vibrations of the glass with PET-MAD, 6 runs (104 atoms): 812 to 2,100 s each on 4 vCPUs (AMD EPYC, Intel Xeon).", "r²SCAN relaxation of the glass in our DFT code, 6 runs (104 atoms): 89 to 534 s each on 16 vCPUs (AMD EPYC).", "levels of the glass in our DFT code, once with HSE06 and twice with dielectric-dependent PBE0, 6 runs (104 atoms): 220 to 393 s each on 16 vCPUs (AMD EPYC).", "melt and quench of the insulator on the channel with PET-MAD, 10 runs (208 atoms): 430 to 1,037 s each on 16 vCPUs (AMD EPYC, Intel Xeon).", "r²SCAN relaxation of the stack in our DFT code, 10 runs (208 atoms): 125 to 345 s each on 16 vCPUs (Intel Xeon)."]}